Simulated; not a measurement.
{"property": "adsorption energy beyond DFT", "adsorbate": "OH", "adsorbate_name": "hydroxyl radical", "adsorbate_formula": "HO", "surface": "bare NiSi(010), in the setting Pnma, whose b is the shortest axis", "series": ["Adsorption of OHx on bare NiSi(010), in the setting Pnma, whose b is the shortest axis, changing the number of H", "Adsorption of the radicals CH3, NH2, OH and F on bare NiSi(010), in the setting Pnma, whose b is the shortest axis, changing the element", "Adsorption of OH on bare silicides and aluminides, changing the compound"], "definition": "The energy of the slab with one adsorbate, less those of the relaxed clean slab and the free adsorbate, so that a negative one means binding. It has no zero-point, thermal or spin–orbit term.", "slab": "The slab was cut from the bulk crystal, with 5 atomic layers. The lowest 2 are held at the bulk's places. Its cell has 40 Ni and 40 Si, and one adsorbate on one side, which is 0.89 per nm².", "structures": "A value beyond DFT is from single points on r²SCAN+rVV10's lattice and structures, and not at its own minimum. The structure with the adsorbate is the lowest found in which it stays whole, from poses that learned potentials proposed. Its O is bonded to 1 Si of the surface.", "methods": {"RPA": "Exact exchange and the RPA's correlation on PBEsol's orbitals, with PAW, cutoffs of 570 eV for the orbitals and 200 eV for the response, and the DFT code's own corrections for that cutoff and for the mesh. It takes the whole slab, without spin, in a cell 22 Å high, with a shifted 2×2 mesh, and the free adsorbate in a box, spin-polarised, with 1 unpaired electron. The slab has Fermi–Dirac smearing of 0.1 eV.", "the functionals": "Plane-wave PAW DFT, with a dipole correction and Gaussian smearing of 0.2 eV, extrapolated to none. r²SCAN+rVV10 relaxed the slabs at a cutoff of 570 eV with a shifted 2×2 mesh, and their energies are single points with a shifted 3×3 mesh. rev-vdW-DF2, vdW-DF2 and RPBE each relaxed the lowest structure and its references again, with no search of its own (so a looser form may be lower in it) and with the slab scaled to its own lattice, at 510 eV (570 for vdW-DF2). The free adsorbate is in a box, at Γ with 0.01 eV of smearing. The DFT code's cutoffs are the middle of a smooth edge, and its single points have its search for lower electronic states. The slab's runs have no spin, and that with the adsorbate was tested for a magnetic state."}, "known_errors": {"beyond DFT": "This sort of face and adsorbate is unchecked against measurements. In tests of convergence alone, a finer mesh or a higher response cutoff moved the RPA by 0.01 eV (1%) on average.", "the functionals": "This sort of face wasn't checked against measurements. On others r²SCAN+rVV10 mostly bound small adsorbates too strongly, with mean errors of 23% for atoms, radicals and CO on bare metals, 31% for other molecules there and 41% on bare conducting compounds. Against the RPA on its own structures, on Cu, Ru, Mo and TiN, r²SCAN+rVV10 bound molecules more strongly by 0.42 eV on average (44%, in 38 cases), and atoms and radicals by 0.45 eV (12%, in 17). rev-vdW-DF2 did so by 21% and 13%. In 70 random cases, two searches that were at least as thorough as this one differed by over 0.05 eV in five (by up to 1.2 eV, or about 50%), and in a sixth only one of them found a minimum with the molecule whole. So a lower structure is missed in a few per cent or more. In 25 cases, 1.3 to 2 times the area moved the energy by 0.02 eV on average (1%), and 0.19 at most. On ten metallic faces two more held layers moved CO's and O's energies by 0.06 eV on average (2%), and by 0.13 at most."}, "notes": ["This five-layer slab takes a (1×2) distortion of up to 0.5 Å, which is calculated and not a measured one, and an adsorbate can change it.", "The energies here count from a higher, metastable form."], "doubts": ["Some of these results are doubtful; see the notes after them."], "adsorption_energy_eV": {"RPA": -4.07, "r²SCAN+rVV10": -4.43, "rev-vdW-DF2": -4.39, "vdW-DF2": -3.95, "RPBE": -3.98}, "agreement": "All the methods agree on the sign.", "structure": {"about": "In Å, from the slab's nearest atom, with z along the outward normal.", "cell_ang": [[10.179, 0.0, 0.0], [0.0, 11.095, 0.0], [0.0, 0.0, 24.0]], "adsorbate": ["O 0.33 -0.54 1.52", "H 0.36 -1.49 1.65"], "nearest_atoms_of_the_slab": ["Si 0.00 0.00 0.00", "Si 2.55 -2.70 -0.16", "Ni 0.84 -4.11 -0.17", "Ni 0.96 -1.62 -1.59", "Ni -1.69 1.49 -0.19", "Ni 0.86 2.25 -0.28", "Si -2.53 -2.66 -0.13", "Ni -1.56 -1.02 -1.50", "Si 1.85 0.59 -1.57", "Si -0.65 -3.24 -1.61"]}, "notes_on_the_results": {"doubts": ["In rev-vdW-DF2 an atom of the slab far from the adsorbate moved by 0.4 Å, so that value may depend on the size of the cell, and compare two forms of the slab."]}, "run_times": ["the RPA on PBEsol's orbitals, in the DFT code (82 atoms): 206 s on one H100.", "the RPA on PBEsol's orbitals, in the DFT code (80 atoms): 190 s on one H200.", "the RPA on PBEsol's orbitals, for the free adsorbate, in the DFT code (2 atoms): 11 s on one H200."]}